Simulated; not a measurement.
{"formula": "MgZnSe2", "space_group": "Pna2_1", "property": "point defect", "of": {"defect": "Se vacancy", "site": ["Se", "4a", 0.0912, 0.1324, 0.3847]}, "method": {"name": "DD-RSH-CAM supercell at one k-point, with the atoms held where r²SCAN+rVV10 left them after a search in PBEsol, and corrected for its size", "program": "VASP 6.6.1, with our DFT code for the band gap and the permittivities, and pydefect 0.10.1 for the correction", "known_error": "Seven anion vacancies' levels were 0.2 eV from measured ones on average."}, "notes": ["Charges from +2 to −4 were calculated, in a supercell of 48 atoms whose images lie 9.7 Å apart. There, at one mean-value k-point, away from Γ, VASP relaxed 20 defect structures with PBEsol, and then, with r²SCAN+rVV10, the best at each charge that the defect held. A relaxation stops, often at its first step in the second functional, once it is predicted to gain under 4 meV more in the first or 8 meV in the second, and that gain is counted. One that runs out of steps may have up to 50 meV left. The size correction (after Kumagai and Oba) uses a static permittivity of 7.7 to 8.1 by axis. Of two sites it is on the one that is lowest at a charge of +2, by 0.20 eV in PBEsol. Its other charges were started only there, and on another site its levels may differ.", "Only the nearest neighbours are listed, so longer bonds may be left out.", "The remaining notes are on the crystal's structure and ground state.", "The gap in r²SCAN+rVV10 is typically 20 to 30% too narrow, by our tests."], "caution": "Some of these results are doubtful; see the notes after them.", "values": {"host_band_gap_eV": 3.91, "stable_charges": [2, 0, -1, -2], "transition_levels": [{"charges": "+2/0", "above_valence_band_eV": 2.25, "below_conduction_band_eV": 1.66}, {"charges": "0/-1", "above_valence_band_eV": 3.61, "below_conduction_band_eV": 0.31}, {"charges": "-1/-2", "above_valence_band_eV": 3.72, "below_conduction_band_eV": 0.19}]}, "structure": {"cell": {"a": 7.081, "b": 8.201, "c": 6.677}, "sites": [["Mg", "4a", 0.0867, 0.1235, 0], ["Zn", "4a", 0.0802, 0.6258, 0.0021], ["Se", "4a", 0.0743, 0.6182, 0.3691], ["Se", "4a", 0.0912, 0.1324, 0.3847]], "relaxed_in": "r²SCAN+rVV10", "starting_structure": "a calculated one from the Alexandria database"}, "ground_state": {"method": "r²SCAN+rVV10", "program": "our DFT code", "energy_above_hull_meV_per_atom": 24, "magnetic_order": "none"}, "notes_on_the_results": {"notes": ["VASP then ran DD-RSH-CAM on five of the defect's structures and on the perfect cell, with the atoms held. Those are the states that were stable in r²SCAN or might become so, and the hybrid hasn't tested any other charge. The valence-band top is the perfect cell's highest level, moved by r²SCAN's step from its k-point to the true top, and the gap of 3.9 eV is DD-RSH-CAM's by our DFT code. DD-RSH-CAM's share of exact exchange falls from 100% at short range to 20% at long range, which is the inverse of the crystal's electronic permittivity, and is half way between at 0.4 Å.", "As the Fermi level rises through the gap, the defect's charge goes from +2 to 0, then −1, then −2. (+2/0) lies 2.25 eV above the valence-band top and 1.66 eV below the conduction-band bottom. It takes more than one electron at once (negative U), and there the charge +1 lies 0.31 eV higher. (0/−1) lies 3.61 eV above the valence-band top and 0.31 eV below the conduction-band bottom. (−1/−2) lies 3.72 eV above the valence-band top and 0.19 eV below the conduction-band bottom.", "Counting from the valence-band top, the study from r²SCAN+rVV10's energies, in HSE06's gap of 3.1 eV, has (+2/0) at 1.63 eV; (0/−1) at 2.95 eV; (−1/−2) at 3.04 eV. That puts (+2/0) 1.50 eV, (0/−1) 0.18 eV and (−1/−2) 0.08 eV below HSE06's conduction-band bottom.", "At a charge of +2, one Mg atom nearby moves 1.1 Å away from the site, and then has 4 Se at 2.50 to 2.84 Å, while one other Mg atom moves 0.6 Å away from the site. At a charge of 0, its 2 nearest Zn (at first 2.45 Å away) move about 0.6 Å inwards, and its 2 nearest Mg (at first 2.57 Å away) move by up to 0.2 Å inwards. At a charge of −1, with one unpaired electron and 57% of the atoms' spin on two Zn and two Mg, its 2 nearest Zn (at first 2.45 Å away) move about 0.6 Å inwards, and its 2 nearest Mg (at first 2.57 Å away) move about 0.35 Å inwards. At a charge of −2, one Zn atom nearby moves 1.1 Å towards the site, and then has 2 Se at 2.63 Å and 1 Mg at 2.66 Å, while one other Zn atom moves 1.1 Å.", "That near the conduction-band bottom, and at so high a charge, (−1/−2) may not lie in the gap at all, given the error of the correction for the cell's size.", "The charge −1 is stable by only 0.06 eV, which is within this method's error, so it may not be stable at all."]}, "run_times": {"this_property": ["Our DFT code, r²SCAN DFPT permittivity and Born charges with their ground state (16 atoms, 48 k-points, further k-points of its own for the field's response): 79 s on 16 vCPUs (AMD EPYC).", "Our DFT code, RPA@r²SCAN dielectric matrix at one q-point with its ground state (16 atoms, 2 k-points, 1,617 empty bands, 150 eV screening cutoff): 50 s on 16 vCPUs (AMD EPYC).", "Our DFT code, DD-RSH-CAM single point (16 atoms, 36 k-points): 2.3 min on 16 vCPUs (AMD EPYC).", "Our DFT code, r²SCAN single point, 2 runs (16 atoms): 19 s (36 k-points) and 34 s (96 k-points) on 4 vCPUs (AMD EPYC).", "Our DFT code, r²SCAN single point with band energies (16 atoms, 36 k-points, bands at 72 k-points): 19 s on 16 vCPUs (AMD EPYC).", "Our DFT code, r²SCAN single point with band energies (16 atoms, 36 k-points, bands at 5 k-points): 22 s on 4 vCPUs (AMD EPYC).", "Our DFT code, HSE06 single point (16 atoms, 36 k-points): 2.2 min on 16 vCPUs (AMD EPYC).", "Our DFT code, r²SCAN single point with band energies (16 atoms, 54 k-points, bands at 4 k-points): 27 s on 4 vCPUs (AMD EPYC).", "Our DFT code, r²SCAN DFPT Γ-point phonons, permittivity and Born charges with their ground state (16 atoms, 48 k-points, further k-points of its own for the field's response): 2.1 min on 16 vCPUs (AMD EPYC).", "pydefect, finite-size charge corrections, 27 runs: 1 to 4 s each on 4 vCPUs, summing to 61 s.", "Its runs, timed or not, include those on the perfect crystal, and the semilocal search for the defect's structures."]}}